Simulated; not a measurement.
{"step": "Cu(CH3CH(CH2)CH3)* → Cu(CH3C(CH2)CH3)* + H*", "abbreviations": {"CH3CH(CH2)CH3": "isobutyl, C4H9"}, "face": "η₂-CuAl(001)", "about": "Part of a network of reactions for the thermal atomic layer deposition of CuAl on itself. The slab was cut from the crystal at rev-vdW-DF2's lattice (a = 12.064, b = 4.085, c = 6.914 Å), and is 11.3 Å thick, with its lowest 70% of atoms held and Al and Cu outermost. That cell is monoclinic, with β = 124.9°. In rev-vdW-DF2 it had the lowest surface energy of 43 endings of 6 low-index faces that aren't polar, each in its smallest cell, at chemical potentials midway between those of the film's equilibria with its two neighbouring solids. In rev-vdW-DF2's tests of this slab with Cl, CO and an adatom, a finer k-mesh than the energies' moved an energy of adsorption by up to 0.02 eV (1.6%), a wider cell (where the site was the same) by 0.01 eV (1.1%), and more held layers by 0.05 eV (3.6%), where the percentages are of those energies' mean size. The film is taken to be this form of the crystal, though it may grow in another, or be amorphous.", "method": "Plane-wave PAW DFT in our DFT code. rev-vdW-DF2 made the structures and vibrations, from starts that learned potentials proposed, and r²SCAN+rVV10, optB88-vdW and RPBE are single points on those structures. optB88-vdW is close kin to rev-vdW-DF2, so their agreement shows little, and RPBE has no dispersion, so it binds large fragments too weakly. A star marks what is adsorbed. Each fragment is alone in its cell on a clean face, where a film that grows is crowded and rough. Energies are electronic, with no zero-point energy unless they say so. The slab is Al60Cu55, with its lowest 80 atoms held, in a cell of 1.23 nm² by 30 Å, with a dipole correction. Its k-mesh is 2×2 shifted for structures and 3×3 shifted for energies, which are extrapolated from a Gaussian smearing of 0.2 eV. Each energy had a search for lower electronic states. rev-vdW-DF2's also tested for a magnet, and the other methods have spin only where it found one. Wavenumbers are with the slab held still, so by the reduced mass the stretch of a bond to one of its atoms is too low, by up to about half where that atom is much the lighter. Reactants and products are each at their lowest found, and apart, from runs that aren't among those timed here. Atoms count as bonded within 1.22 times the sum of their covalent radii plus 0.1 Å, and hollows of different stacking aren't told apart.", "search": "The learned potential PET-MAD began 18 scans and 40 guesses with the bonds half made, and refined the lowest, which it also tried at 24 other places. Another learned potential climbed from 32 copies of the lowest tops. DFT tried 4 of the lowest paths, and a lower one may exist. Moves between sites and conformers are taken to be faster than the step. One calculator jumped between all these structures, which is the likely cause of any warning on its trajectory's energy.", "known_errors": ["Against 15 barriers of small molecules on Ru, Rh, Ir and NiAl, derived from measurements (three are those of functionals that match molecular beams, one of them RPBE), the mean absolute error was 0.41 eV (46% of the mean size) in rev-vdW-DF2, 0.50 (55%) in r²SCAN+rVV10, 0.35 (39%) in optB88-vdW and 0.16 (18%) in RPBE. On average rev-vdW-DF2 put the 7 from the gas 0.56 eV (77%) too low, the 5 splittings on the surface 0.29 eV (31%) too low and the 3 recombinations 0.28 eV (22%) too high. In rev-vdW-DF2, 29 differences between them of over 0.2 eV (0.87 on average) were 58% off, and 86% had the right sign. So rev-vdW-DF2 missed our pass mark (0.2 eV and 25%, with differences under 50% off and 85% right in sign). RPBE met it. Trends between faces are barely tested. No measured case had a halogen, a precursor or a large ligand, or was on Mo or a silicide.", "In all 26 whole reactions that were checked against tabulated enthalpies (of metal halides, carbonyls and RuO₄), all four methods put the way from the gaseous precursor to the film too far uphill, by a mean 1.6 to 1.9 eV a molecule (47% to 57% of the mean size). Their spread doesn't show this error, and how it's shared among the steps is unknown.", "A random 162 steps were searched again on PET-MAD alone, about three times as hard and from another seed. In rev-vdW-DF2 its top was over 0.1 eV lower (about 14% of a typical barrier) in 24, and that much higher in 11. Only 10 of the lower ones were converged saddles that lead to the products, and those were at most 0.5 eV lower.", "As a test of the program alone, VASP made r²SCAN+rVV10 single points on the same structures for 1099 steps of smaller fragments without spin. Its barriers differed from our DFT code's by a mean 0.004 eV (0.6% of their mean size), and by at most 0.03."], "outcome": "The top is a saddle that was converged on DFT's forces, with a negative curvature along its mode. DFT relaxations from its two sides gave the structures before and after it. Those could stop at 0.05 eV/Å, so either may be a shelf and no true minimum.", "top_above_the_reactants_eV": {"rev-vdW-DF2": 0.81, "r²SCAN+rVV10": 0.75, "optB88-vdW": 0.86, "RPBE": 0.82, "range": "0.11 eV, 14% of their mean size (0.11 eV without RPBE)"}, "reaction_energy_eV": {"rev-vdW-DF2": 0.38, "r²SCAN+rVV10": 0.49, "optB88-vdW": 0.31, "RPBE": 0.37, "range": "0.18 eV, 46% of their mean size (0.18 eV without RPBE)", "signs": "agree"}, "rates": {"about": "By transition-state theory, at kT/h over the highest in free energy of the top and the two sides, with no tunnelling, diffusion or count of equivalent paths. Where two fragments meet, a constant is per site, and is to be multiplied by both coverages. The adsorbate's atoms vibrate harmonically on a rigid slab, with imaginary modes and those under 50 cm⁻¹ raised to that, which understates the entropy of what is loosely bound.", "°C": [200, 300, 400], "forward": {"rev-vdW-DF2_zero_point_change_to_the_top_eV": -0.13, "rev-vdW-DF2_prefactor_over_the_top_at_300_°C_per_s": "8.8e+12", "log10_rate_constant_per_s": {"rev-vdW-DF2": [5.6, 7.0, 7.9], "r²SCAN+rVV10": [6.2, 7.4, 8.3], "optB88-vdW": [5.1, 6.5, 7.5], "RPBE": [5.5, 6.9, 7.8], "range": [1.1, 0.9, 0.8], "range_without_RPBE": [1.1, 0.9, 0.8]}}, "backward": {"rev-vdW-DF2_zero_point_change_to_the_top_eV": -0.01, "rev-vdW-DF2_prefactor_over_the_top_at_300_°C_per_s": "3.5e+12", "log10_rate_constant_per_s": {"rev-vdW-DF2": [8.1, 8.8, 9.4], "r²SCAN+rVV10": [9.8, 10.3, 10.6], "optB88-vdW": [6.8, 7.8, 8.5], "RPBE": [7.8, 8.7, 9.2], "range": [3.0, 2.5, 2.1], "range_without_RPBE": [3.0, 2.5, 2.1]}}}, "in_rev-vdW-DF2": {"apart": {"Cu(CH3CH(CH2)CH3)*": "Cu to 3 Al and 2 Cu; C to 1 Al", "Cu(CH3C(CH2)CH3)*": "Cu to 3 Al and 2 Cu", "H*": "H to 1 Al"}, "along_the_path": {"before": {"eV_against_the_top_on_the_structures_mesh": -0.81, "parting_C5–H6_Å": 1.12, "bonded": "Cu to 3 Al and 2 Cu; C to 1 Al"}, "top": {"eV_against_the_top_on_the_structures_mesh": 0.0, "parting_C5–H6_Å": 1.47, "bonded": "Cu to 3 Al and 2 Cu; H to 1 Al"}, "after": {"eV_against_the_top_on_the_structures_mesh": -0.56, "parting_C5–H6_Å": 2.62, "bonded": "Cu to 3 Al and 2 Cu; H to 1 Al"}}, "at_the_top": {"bonds_to_the_slab_Å": {"Cu1–Al(s)": [2.46, 2.52, 2.66], "Cu1–Cu(s)": [2.48, 2.6], "H6–Al(s)": [1.98]}, "own_bonds_Å": {"Cu1–C2": 2.01, "Cu1–C5": 2.24, "C2–C5": 1.45, "Cu1–H6": 1.72, "C5–C7": 1.52, "C5–C11": 1.52}, "bader_charge_e": -0.72, "bader_charges_e": {"Cu1": -0.32, "C2": -0.2, "C5": -0.03, "C7": 0.03, "C11": 0.03}, "work_function_eV": {"clean": 4.09, "with_it": 3.66}, "d_band_centre_of_the_bonded_atoms_when_clean_eV": -3.59, "largest_move_of_a_slab_atom_Å": 0.16, "wavenumbers_cm-1": "751i 50 52 61 96 119 141 166 228 237 243 372 389 441 527 677 813 833 854 935 951 1000 1020 1098 1236 1278 1348 1363 1379 1419 1422 1427 1446 1451 2922 2934 2988 2997 2999 3017 3020 3100", "structure_Å": "Cu1 0.00 0.00 1.22; C2 0.62 0.45 3.08; H3 1.37 1.25 3.10; H4 0.93 -0.48 3.56; C5 -0.78 0.82 3.15; H6 -1.44 0.69 1.85; C7 -1.69 -0.12 3.90; H8 -1.48 -1.17 3.65; H9 -2.75 0.08 3.69; H10 -1.53 0.00 4.99; C11 -1.09 2.30 3.33; H12 -2.15 2.52 3.12; H13 -0.46 2.92 2.67; H14 -0.88 2.58 4.37; Cu(s) -0.03 -0.07 -1.26; Al(s) 1.22 1.98 -0.07; Cu(s) -1.14 -1.96 -0.05; Al(s) 1.36 -1.73 0.13; Al(s) -2.21 0.32 0.06"}}, "run_times": ["a search for a fragment's poses with the learned potential PET-MAD (129 atoms): 1,280 s on 16 vCPUs (AMD EPYC).", "a search for a step's saddles with the learned potential PET-MAD (129 atoms): 2,131 s on 16 vCPUs (Intel Xeon).", "rev-vdW-DF2 search for a saddle and its ends in our DFT code, with the learned potential PET-MAD choosing the steps, 2 runs (129 atoms): 886 to 1,774 s each on 16 vCPUs (AMD EPYC).", "rev-vdW-DF2 relaxation of a slab in our DFT code (115 atoms): 109 s on 16 vCPUs (Intel Xeon).", "rev-vdW-DF2 single point on a slab in our DFT code, with a search for lower electronic states, 3 runs (115 to 129 atoms): 36 to 551 s each on 16 vCPUs (AMD EPYC, Intel Xeon).", "r²SCAN+rVV10 single point on a slab in our DFT code, with a search for lower electronic states, 2 runs (115 to 129 atoms): 228 to 287 s each on 16 vCPUs (AMD EPYC).", "optB88-vdW single point on a slab in our DFT code, with a search for lower electronic states, 2 runs (115 to 129 atoms): 77 to 135 s each on 16 vCPUs (AMD EPYC, Intel Xeon).", "RPBE single point on a slab in our DFT code, with a search for lower electronic states, 2 runs (115 to 129 atoms): 85 to 308 s each on 16 vCPUs (AMD EPYC, Intel Xeon).", "searches for saddles and their ends with a learned potential, and not DFT (129 atoms): 36 s on one shared H100.", "rev-vdW-DF2 force constants of an adsorbate by finite differences in our DFT code, 3 runs (129 atoms): 687 to 1,100 s each on 16 vCPUs (AMD EPYC, Intel Xeon)."]}